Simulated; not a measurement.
{"formula": "Ni2Mo3O8", "space_group": "P6_3mc", "property": "surface energy and band edges", "of": {"face": "(1 0 -1 2)", "terminations": ["MoO2, with O at 0.11 Å beneath it as cut", "O, with O at 0.11 Å and 2 O at 0.59 Å beneath it as cut"]}, "method": {"name": "r²SCAN+U (U = 2.4 eV on Ni and 2.7 eV on Mo) on a slab", "program": "dft"}, "notes": ["Those differ slightly, which adds to the error of any difference between the runs, and can by itself fail a check.", "The cut breaks 7.4 Mo–O (2.08 to 2.13 Å) and 7.4 Ni–O (1.96 to 2.12 Å) bonds per nm², for the two new faces together.", "The slab's two sides differ, so its energy and stress are their means, and any pair of numbers is in the order of the terminations.", "With a U, the d or f electrons at a face may have several states, and no other was sought.", "The slab is bare and stoichiometric. A learned potential (PET-OMat) chose its cut.", "The remaining notes are on the crystal's structure and ground state.", "A U works against bonds between atoms of Mo or W, and favours moments in their place. There are such bonds in this crystal, whose energy above the hull may therefore be much too high, unless the competing phases have them too.", "In our tests on oxides of divalent Mn or Ni, the gap in r²SCAN with a U was mostly too narrow, by up to 1.8 eV.", "r²SCAN+U can choose the wrong magnetic order, or give one to a crystal that really has none."], "caution": "Some of these results are doubtful; see the notes after them.", "structure": {"cell": {"a": 5.745, "c": 9.937}, "sites": [["Ni", "2b", "1/3", "2/3", 0], ["Ni", "2b", "1/3", "2/3", 0.438], ["Mo", "6c", 0.1455, 0.8545, 0.7007], ["O", "2a", 0, 0, 0.0584], ["O", "2b", "1/3", "2/3", 0.8027], ["O", "6c", 0.1691, 0.8309, 0.3165], ["O", "6c", 0.4886, 0.5114, 0.5843]], "relaxed_in": "r²SCAN+U (U = 2.4 eV on Ni and 2.7 eV on Mo)", "starting_structure": "a calculated one from the Materials Cloud three-dimensional crystals database, as copied in the data set Massive Atomic Diversity", "slab": {"atoms": 156, "thickness_A": 21.1, "surface_cell": {"a": 5.75, "b": 14.06, "gamma": 90.0}}}, "values": {"mean_surface_energy_J_per_m2": null, "ionisation_energy_eV": null, "electron_affinity_eV": null}, "ground_state": {"method": "r²SCAN+U", "program": "dft", "energy_above_hull_meV_per_atom": 127, "magnetic_order": "ferromagnetic", "kind_of_order_is_decided_in_this_method": false}, "notes_on_the_results": {"notes": ["As cut, the slab has an electric field inside, from a polar cut or from charge that passes between its sides, and it wasn't relaxed. Another termination of this face needn't have one. Such a field tilts a slab's levels, and makes its energy depend on its thickness. So its figures are unreliable, and none is given as a value.", "The remaining notes are on the crystal's structure and ground state.", "The magnetic order is undecided, since the lowest states are too close to rank with confidence."], "on_the_method": {"known_error": "None applies, since it gives no value."}}, "run_times": {"this_property": ["The learned potential PET-OMat, first guess at the structure, which DFT may not use (26 atoms): 16 s on 4 vCPUs (AMD EPYC).", "The learned potential PET-OMat, screening and relaxations of candidate slabs, 9 runs: from 9 s (at most 96 atoms) to 9.6 min (at most 200 atoms, 10 faces) on 16 vCPUs, summing to 25 min.", "r²SCAN+U single point, with its SCF unconverged (78 atoms, 16 k-points, spin-polarised, cell with vacuum): 31 min on 16 vCPUs (AMD EPYC).", "r²SCAN+U single point, with its SCF unconverged, 2 runs (spin-polarised, cell with vacuum): 91 min (156 atoms, 8 k-points) and 7.0 h (78 atoms, 16 k-points) on 32 vCPUs.", "r²SCAN+U single point, 2 runs (spin-polarised, cell with vacuum): 65 min (78 atoms, 16 k-points) and 13 h (156 atoms, 8 k-points) on 32 vCPUs (Intel Xeon).", "r²SCAN+U single point, 3 runs (26 atoms, spin-polarised): from 31 s (48 k-points) to 1.7 min (56 k-points) on 4 vCPUs (AMD EPYC), summing to 3.4 min.", "r²SCAN+U single point, 2 runs (spin-polarised, cell with vacuum): 2.2 min (78 atoms, 12 k-points) and 16 min (156 atoms, 8 k-points) on 16 vCPUs (AMD EPYC).", "r²SCAN+U single point, 4 runs (spin-polarised): from 26 s (26 atoms, 72 k-points) to 22 min (78 atoms, 100 k-points, cell with vacuum) on 16 vCPUs (AMD EPYC), summing to 29 min.", "r²SCAN+U single point (182 atoms, 8 k-points, spin-polarised, cell with vacuum): 20 min on 32 vCPUs (AMD EPYC).", "r²SCAN+U single point (26 atoms, 81 k-points, spin-polarised): 37 s on 4 vCPUs (AMD EPYC).", "r²SCAN+U relaxation in a fixed cell, with its SCF unconverged (78 atoms, 6 k-points, spin-polarised, cell with vacuum): 20 min on 16 vCPUs (AMD EPYC).", "r²SCAN+U relaxation in a fixed cell (78 atoms, 6 k-points, spin-polarised, cell with vacuum, 18 steps): 4.1 h on 32 vCPUs (AMD EPYC).", "r²SCAN+U relaxation in a fixed cell (26 atoms, 60 k-points, spin-polarised, 6 steps): 2.4 min on 16 vCPUs (AMD EPYC).", "r²SCAN+U single point, out of memory (182 atoms, 30 k-points, spin-polarised, cell with vacuum): 1.8 min on 32 vCPUs (Intel Xeon).", "r²SCAN+U relaxation in a fixed cell, 2 runs (spin-polarised): 76 s (26 atoms, 81 k-points, 5 steps) and 34 min (104 atoms, 4 k-points, cell with vacuum, 41 steps) on 16 vCPUs (AMD EPYC).", "r²SCAN+U single point with band energies (26 atoms, 48 k-points, bands at 1 k-point, spin-polarised): 33 s on 4 vCPUs (AMD EPYC).", "HSE06 single point with band energies (26 atoms, 48 k-points, bands at 1 k-point, spin-polarised): 2.5 min on 16 vCPUs (AMD EPYC).", "Together these used 923 vCPU-hours.", "These runs were for 6 cuts of its faces together."]}}